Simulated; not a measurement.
{"formula": "ScV4Si3", "space_group": "Amm2", "property": "relaxed structure and formation energy", "method": {"name": "r²SCAN", "program": "dft", "known_error": "On magnetic metals in our tests, it missed measured formation enthalpies by 0.08 eV per atom and volumes by 2% on average. Its competing phases and elements may have used any of our builds. Put on one zero, their energies agreed within 0.13 meV per atom in nine of ten, but about one magnetic run in fifty ended in another state."}, "notes": ["A learned potential took the relaxation's first steps, and DFT finished it. No distortion of lower symmetry was looked for, except any that an order of spins or orbitals brings, so the crystal may be unstable against one.", "The hull is built from a list of measured and predicted phases of these elements, in the same method. Most of those were relaxed by a learned potential and then loosely by DFT, which in a few left the potential's cell as it was.", "In our tests the cohesive energies of 22 transition metals missed by 0.4 eV per atom on average, and a compound carries its elements' errors in proportion.", "The states at the Fermi level are averaged over about 0.1 eV.", "A label such as V1 counts that element's sites, in the structure's order.", "The formation energy is relative to hcp Sc (ferromagnetic in r²SCAN, unlike the real metal; the moments lower that metal by about 40 meV per Sc atom), bcc V and diamond Si.", "Our list of phases has no other structure of this formula, so none was compared.", "The relaxed crystal is itself among the listed phases, one from the Materials Project.", "r²SCAN can give a metal moments that are too large, or that the real one lacks, and can choose the wrong order."], "caution": "Some of these results are doubtful; see the notes after them.", "structure": {"cell": {"a": 4.93, "b": 12.499, "c": 7.429}, "sites": [["Sc", "4d", 0, 0.1163, 0], ["V", "2a", 0, 0, 0.3706], ["V", "2b", 0.5, 0, 0.8391], ["V", "4e", 0.5, 0.1286, 0.2411], ["V", "8f", 0.2511, 0.1685, 0.6153], ["Si", "2a", 0, 0, 0.7046], ["Si", "2b", 0.5, 0, 0.5001], ["Si", "4d", 0, 0.198, 0.3192], ["Si", "4e", 0.5, 0.1964, 0.9155]], "relaxed_in": "r²SCAN", "before_relaxation": {"source": "a calculated one from the Alexandria database", "space_group": "Amm2", "cell": {"a": 4.926, "b": 12.404, "c": 7.445}, "sites": [["Sc", "4d", 0, 0.1157, 0], ["V", "2a", 0, 0, 0.375], ["V", "2b", 0.5, 0, 0.8421], ["V", "4e", 0.5, 0.12, 0.2379], ["V", "8f", 0.2498, 0.1682, 0.6136], ["Si", "2a", 0, 0, 0.7065], ["Si", "2b", 0.5, 0, 0.5054], ["Si", "4d", 0, 0.1977, 0.3182], ["Si", "4e", 0.5, 0.1986, 0.9136]]}}, "values": {"formation_energy_eV_per_atom": -0.613, "energy_above_hull_meV_per_atom": 62, "cohesive_energy_eV_per_atom": 5.2, "band_gap_eV": 0.0, "states_at_fermi_level_per_eV_per_atom": 0.45, "unenhanced_sommerfeld_coefficient_mJ_per_K2_per_mol_of_atoms": 1.05, "density_g_per_cm3": 4.83, "volume_Å3_per_atom": 14.3, "magnetic_order": "ferrimagnetic", "kind_of_order_is_decided_in_this_method": false, "net_moment_μB_per_formula_unit": 0.13, "dimensions_of_bonding": 3, "is_polar": true, "nearest_neighbours_Å": {"V–V": 2.45, "V–Si": 2.48, "Sc–Si": 2.58}, "neighbours": {"Sc": "5 Si at 2.58 to 2.73 Å, 1 Sc at 2.91 Å and 9 V at 3.05 to 3.18 Å", "V1": "5 Si (1 at 2.48, 2 at 2.50 and 2 at 2.65 Å), 8 V (4 at 3.04 and 4 at 3.10 Å) and 2 Sc at 3.11 Å", "V2": "5 Si (3 at 2.52 and 2 at 2.66 Å), 4 V at 2.95 Å and 4 Sc at 3.10 Å", "V3": "5 Si at 2.51 to 2.68 Å, 7 V at 2.97 to 3.22 Å and 2 Sc at 3.05 Å", "V4": "6 V (2 at 2.45 to 2.48 and 4 at 2.95 to 3.08 Å), 6 Si at 2.53 to 2.58 Å and 2 Sc at 3.08 and 3.18 Å", "Si1 and Si4": "7 V at 2.48 to 2.66 Å, 2 Sc at 2.63 to 2.73 Å and 2 Si at 2.89 to 2.90 Å", "Si2": "9 V at 2.51 to 2.65 Å and 2 Si at 2.90 Å", "Si3": "7 V at 2.50 to 2.68 Å, 2 Sc at 2.58 and 2.68 Å and 2 Si at 2.89 Å"}, "lowest_mixture_of_other_formulas": [{"formula": "Sc2V3Si4", "space_group": "P4_12_12", "share_of_atoms": 0.562, "formation_energy_eV_per_atom": -0.78, "structure_is_from": "the Materials Project"}, {"formula": "V3Si", "space_group": "Pm-3n", "share_of_atoms": 0.312, "formation_energy_eV_per_atom": -0.509, "structure_is_from": "the Materials Project"}, {"formula": "V5Si3", "space_group": "I4/mcm", "share_of_atoms": 0.125, "formation_energy_eV_per_atom": -0.622, "structure_is_from": "the Materials Project"}], "energy_above_that_mixture_meV_per_atom": 62}, "notes_on_the_results": {"notes": ["Another order lies about as low in the rougher runs, and the net moment is small, so the kind of order isn't decided.", "In its magnetic order, a distortion shifts atoms by up to 0.02 Å, which is averaged out in the structure that is given."]}, "run_times": {"relaxation_and_ground_state": ["The learned potential PET-OMat, first guess at the structure, which DFT may not use (16 atoms): 14 s on 4 vCPUs (AMD EPYC).", "r²SCAN single point, 3 runs (16 atoms): from 31 s (192 k-points, light settings) to 1.7 min (54 k-points, spin-polarised) on 4 vCPUs (Intel Xeon), summing to 2.9 min.", "r²SCAN single point, 66 runs (spin-polarised): from 10 s (16 atoms, 192 k-points, light settings) to 3.7 min (32 atoms, 128 k-points, light settings) on 16 vCPUs, summing to 44 min.", "r²SCAN relaxation, 6 runs (spin-polarised): from 16 s (16 atoms, 150 k-points, 5 steps) to 2.6 min (32 atoms, 100 k-points, 5 steps) on 16 vCPUs, summing to 6.7 min.", "r²SCAN single point, 2 runs (16 atoms, 192 k-points, spin-polarised, light settings): 1.9 to 3.1 min each on 16 vCPUs (Intel Xeon).", "r²SCAN single point with band energies (16 atoms, 432 k-points, bands at 292 k-points, spin-polarised): 2.9 min on 16 vCPUs (Intel Xeon).", "Together these used 16 vCPU-hours."]}}